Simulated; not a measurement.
{"formula": "Ce3Os", "space_group": "Pnma", "property": "magnetic ordering temperature, exchange couplings and magnons", "method": {"name": "r²SCAN linear response, with a classical Monte Carlo", "program": "The DFT code and UppASD 6.0.2"}, "notes": ["These values belong to the calculated collinear order, which may well not be the real one, and another order would have others.", "The spins are turned slightly, with all the electrons free to relax, and the energy is mapped on E = −Σ J e·e over pairs of unit vectors, so a positive J favours parallel spins.", "The response is on a k-mesh of 216 points, with 172 empty bands and a smearing of 0.1 eV.", "The Curie–Weiss temperature is much rougher than an ordering temperature, and can have the wrong sign where couplings compete.", "An element's sites are numbered as they come in the structure.", "The remaining notes are on the crystal's structure and ground state.", "r²SCAN leaves the 4f electron of trivalent Ce at the Fermi level, which can make an insulator a metal. A partly filled 4f shell has several states in r²SCAN, and a calculation can end in one that is up to 0.1 eV per atom above the lowest.", "r²SCAN can give a metal moments that are too large, or that the real one lacks, and can choose the wrong order."], "structure": {"cell": {"a": 7.2, "b": 9.82, "c": 6.395}, "sites": [["Ce", "4c", 0.0573, 0.25, 0.1373], ["Ce", "8d", 0.165, 0.0654, 0.6613], ["Os", "4c", 0.374, 0.25, 0.9549]], "relaxed_in": "r²SCAN", "starting_structure": "a calculated one from the Materials Project"}, "values": {"curie_temperature_K": null}, "ground_state": {"method": "r²SCAN", "program": "dft", "energy_above_hull_meV_per_atom": 16, "magnetic_order": "ferromagnetic"}, "notes_on_the_results": {"notes": ["Because of the f moments of Ce, none of the figures below is given as a value.", "In this calculation it is a metal. Its spins are Ce1 1.04 and Ce2 1.24 μB, with what they induce around them. The moment on Os (0.12 μB) counts as induced, and not as a spin. Spin–orbit coupling is left out, and the functional describes the f moments of Ce badly, so what follows may be far from the truth.", "The chief couplings in meV, each with the first atom's number of such neighbours: Ce2–Ce2 +6.5 (1 at 3.40 Å), +0.7 (1 at 3.63 Å), +8.2 (2 at 3.66 Å), +4.6 (2 at 3.77 Å); Ce1–Ce2 +1.4 (2 at 3.63 Å), +6.6 (2 at 3.69 Å), +3.9 (2 at 3.72 Å), +6.4 (2 at 3.86 Å), +8.7 (2 at 3.89 Å); Ce1–Ce1 +7.9 (2 at 3.88 Å). They are chosen by strength, number and nearness, and the strongest left out is Ce1–Ce1 −2.3 (2 at 5.28 Å).", "All of one atom's couplings add up to: Ce1 +70.6, Ce2 +55.9 meV. The model fades them out between 7 and 14 Å, and each sum is of the faded ones, though the chief couplings are given whole.", "In the model this order is stable against every small turn, so no spiral, canting or other order lies lower.", "In a classical Monte Carlo (UppASD) it orders at 175 K, against 237 K in mean field. Pairs with the small moments of Ce1 carry 63% of the couplings. Such moments change their size as they turn, which the model leaves out, so the temperatures are rough. The Curie–Weiss temperature is +229 K.", "Magnons, by UppASD's linear spin-wave theory without anisotropy: their band is 175 meV wide, and the stiffness D of ħω = Dq² is 201 meV Å², the geometric mean of three principal values that run from 170 to 250. That is an exchange stiffness A of 2.5 pJ/m. The higher magnons would be broadened by the electrons' spin flips."]}, "run_times": {"this_property": ["r²SCAN single point (16 atoms, 36 k-points, spin-polarised, light settings): 36 s on 4 vCPUs (AMD EPYC).", "r²SCAN single point with exchange couplings (16 atoms, 216 k-points, spin-polarised): 2.1 h on 16 vCPUs (AMD EPYC).", "UppASD, classical Heisenberg Monte Carlo temperature scan with the model's ground state and spin waves (12 spins and 1,804 couplings per cell, supercells of some thousands of spins): 25 s on 16 vCPUs (AMD EPYC).", "Together these used 33 vCPU-hours."]}}